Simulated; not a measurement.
{"formula": "LaGa4Am3O12", "space_group": "Pm", "property": "Bader charges", "method": {"name": "r²SCAN, with Bader's analysis of the density", "program": "our DFT code", "known_error": "In our tests on over 100 crystals, our DFT code's and VASP's mean charges of an element differed by 0.01 e in the median, and by about 0.3 e at most, in perchlorates, where our DFT code's match a calculation with all the electrons."}, "notes": ["A Bader charge is not an oxidation state: in a salt it's usually smaller, and in an alloy it also counts how the atoms share the space.", "Our own script averages the atoms' charges, and gives any maximum of the density on a bond between two like atoms of a non-metal or metalloid to those atoms.", "The values leave out spin–orbit coupling.", "The remaining notes are on the crystal's structure and ground state.", "Nearly all the compounds of Am from which the hull is built are copies of like elements' compounds, so a missing competing phase is likelier than usual.", "A partly filled 5f shell has several states in r²SCAN, and a calculation can end in one that is up to 0.1 eV per atom above the lowest, with another gap and another ranking of the magnetic orders. In our tests against measurement, r²SCAN bound trivalent americium too weakly, by about 0.8 eV for each Am atom, and tetravalent by 0.4. So it can make americium divalent where it really isn't.", "The ground state's moments on americium are the spins alone, without the orbital moments that spin–orbit coupling brings. In trivalent americium, the usual kind, the orbital moment cancels the spin, so americium may really have no moment.", "r²SCAN puts the filled 5f levels of americium too high and the empty ones too low, so the real gap may be much wider than r²SCAN's, as it was by 1.5 to 2 eV in our tests of three dioxides.", "r²SCAN can choose the wrong magnetic order, or give one to a crystal that really has none."], "structure": {"cell": {"a": 5.436, "b": 7.771, "c": 5.479, "beta": 90.39}, "sites": [["La", "1a", 0.0035, 0, 0.0086], ["Ga", "2c", 0.0088, 0.2516, 0.5415], ["Ga", "2c", 0.509, 0.2516, 0.0397], ["Am", "1a", 0.513, 0, 0.5039], ["Am", "1b", 0.0125, 0.5, 0.0775], ["Am", "1b", 0.5055, 0.5, 0.5749], ["O", "1a", 0.0803, 0, 0.5523], ["O", "1a", 0.4489, 0, 0.0542], ["O", "1b", 0.5807, 0.5, 0.0229], ["O", "1b", 0.9387, 0.5, 0.5262], ["O", "2c", 0.2112, 0.2883, 0.8393], ["O", "2c", 0.3066, 0.284, 0.3391], ["O", "2c", 0.7091, 0.2155, 0.7393], ["O", "2c", 0.8048, 0.2201, 0.2442]], "relaxed_in": "r²SCAN", "starting_structure": "a guess, made by putting other elements into another crystal's structure, with its cell estimated from like compounds, by learned potentials and a fit to DFT's volumes"}, "values": {"mean_charges_e": {"La": 2.15, "Ga": 2.0, "Am": 2.09, "O": -1.37}, "mean_basin_volumes_Å3": {"La": 16.9, "Ga": 6.7, "Am": 16.7, "O": 11.5}}, "ground_state": {"method": "r²SCAN", "program": "our DFT code", "energy_above_hull_meV_per_atom": 30, "magnetic_order": "ferromagnetic"}, "run_times": {"this_property": ["Our DFT code, r²SCAN single point with Bader charges (20 atoms, 180 k-points, spin-polarised): 93 s on 16 vCPUs (Intel Xeon)."]}}